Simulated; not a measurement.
{"formula": "Ga2TeSeS", "space_group": "Cc", "property": "relaxed structure and formation energy", "method": {"name": "r²SCAN+rVV10", "program": "dft"}, "notes": ["A learned potential took the relaxation's first steps, and DFT finished it. No distortion of lower symmetry was looked for, except any that an order of spins or orbitals brings, so the crystal may be unstable against one.", "The values with spin–orbit coupling rest on a further run, with no atom moved. All the others leave it out.", "The hull is built from a list of measured and predicted phases of these elements, in the same method. Most of those were relaxed by a learned potential and then loosely by DFT, which in a few left the potential's cell as it was.", "A label such as Ga1 counts that element's sites, in the structure's order.", "Our list of phases has no other structure of this formula, so none was compared.", "The gap in r²SCAN+rVV10 is typically 20 to 30% too narrow, by our tests."], "values": {"formation_energy_eV_per_atom": -0.6, "energy_above_hull_meV_per_atom": 45, "cohesive_energy_eV_per_atom": 3.47, "band_gap_eV": 1.8, "gap_is_direct": true, "least_direct_gap_eV": 1.8, "density_g_per_cm3": 4.74, "volume_Å3_per_atom": 26.49, "magnetic_order": "none", "formation_energy_with_spin_orbit_eV_per_atom": -0.596, "band_gap_with_spin_orbit_eV": 1.74, "least_direct_gap_with_spin_orbit_eV": 1.74, "dimensions_of_bonding": 3, "is_polar": true, "nearest_neighbours_Å": {"Ga–S": 2.33, "Ga–Se": 2.34, "Ga–Te": 2.6}, "neighbours": {"Ga1": "1 Se at 2.34 Å, 2 S at 2.35 and 2.36 Å and 1 Te at 2.64 Å [GaSeS₂Te tetrahedron, angles 101 to 123°]", "Ga2": "1 S at 2.33 Å, 1 Se at 2.34 Å and 2 Te at 2.60 and 2.64 Å [GaSSeTe₂ tetrahedron, angles 97 to 118°]", "Te": "3 Ga (1 at 2.60 and 2 at 2.64 Å)", "Se": "2 Ga at 2.34 Å (105° apart)", "S": "3 Ga (1 at 2.33, 1 at 2.35 and 1 at 2.36 Å)"}, "shortest_distances_of_other_pairs_Å": {"Ga–Ga": 3.72}, "lowest_mixture_of_other_formulas": [{"formula": "Ga2TeS2", "space_group": "I4_1md", "share_of_atoms": 0.5, "formation_energy_eV_per_atom": -0.69, "structure_is_from": "the Materials Project"}, {"formula": "Ga2TeSe2", "space_group": "I4_1md", "share_of_atoms": 0.5, "formation_energy_eV_per_atom": -0.6, "structure_is_from": "the Materials Project"}], "energy_above_that_mixture_meV_per_atom": 45}, "structure": {"cell": {"a": 11.679, "b": 7.116, "c": 7.424, "beta": 120.84}, "sites": [["Ga", "4a", 0, 0.0506, 0], ["Ga", "4a", 0.1727, 0.393, 0.5125], ["Te", "4a", 0.0193, 0.4083, 0.106], ["Se", "4a", 0.2068, 0.1002, 0.6764], ["S", "4a", 0.3682, 0.4356, 0.133]], "relaxed_in": "r²SCAN+rVV10", "before_relaxation": {"source": "a calculated one from the Open Quantum Materials Database", "space_group": "Cc", "cell": {"a": 11.829, "b": 7.118, "c": 7.574, "beta": 120.88}, "sites": [["Ga", "4a", 0, 0.0553, 0], ["Ga", "4a", 0.1752, 0.3921, 0.5116], ["Te", "4a", 0.0192, 0.418, 0.1074], ["Se", "4a", 0.2105, 0.0872, 0.6568], ["S", "4a", 0.3698, 0.4324, 0.1323]]}}, "notes_on_the_results": {"notes": ["Through its 1 Te, 1 Se and 2 S, Ga1 shares corners with 7 Ga (Ga–Se/S/Te–Ga 102 to 114°). Through its 2 Te, 1 Se and 1 S, Ga2 shares corners with 7 Ga (Ga–Se/S/Te–Ga 100 to 114°).", "The formation energy is relative to α-Ga, trigonal Te, trigonal Se and orthorhombic S₈.", "No moments survive from a start with parallel spins.", "The band gap is direct, at Γ."], "on_the_method": {"known_error": "On compounds with a large volume per atom in our tests, it missed measured formation enthalpies by 0.06 eV per atom and volumes by 1.7% on average. Its competing phases and elements may have used any of our builds. Put on one zero, their energies agreed within 0.13 meV per atom in nine of ten, but about one magnetic run in fifty ended in another state."}}, "run_times": {"relaxation_and_ground_state": ["The learned potential PET-MAD, first guess at the structure, which DFT may not use (10 atoms): 10 s on 4 vCPUs (Intel Xeon).", "r²SCAN+rVV10 single point, 3 runs (10 atoms): from 10 s (24 k-points) to 25 s (144 k-points) on 4 vCPUs (AMD EPYC), summing to 55 s.", "r²SCAN+rVV10 relaxation (10 atoms, 36 k-points, 8 steps): 14 s on 16 vCPUs (AMD EPYC).", "r²SCAN+rVV10 single point with band energies (10 atoms, 36 k-points, bands at 75 k-points): 13 s on 16 vCPUs (AMD EPYC).", "r²SCAN+rVV10 single point with band energies (10 atoms, 36 k-points, bands at 5 k-points): 13 s on 4 vCPUs (AMD EPYC).", "r²SCAN+rVV10+SOC single point with band energies (10 atoms, 24 k-points, bands at 11 k-points): 11 s on 16 vCPUs (AMD EPYC).", "Together these used 15 vCPU-minutes."]}}